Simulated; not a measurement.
{"formula": "Rb2TeI6", "space_group": "P4/mnc", "property": "surface energy and band edges", "of": {"face": "(1 1 2)", "termination": "half a plane of I, with half a plane of I at 0.12 Å and I at 1.69 Å beneath it as cut"}, "method": {"name": "r²SCAN+rVV10 on a slab, with HSE06 for the band edges that are marked so", "program": "dft", "known_error": "In our tests on ten faces, ionisation energies were on average 0.4 eV off in HSE06 and 0.8 in r²SCAN, and up to 1.1 and 1.7 too low (MgO), and seven faces' affinities 0.3 and 0.4 eV off on average, and up to 0.9 and 1.2; the surface energy is untested."}, "notes": ["The cut isn't flat, but goes round some atoms.", "The cut breaks 8.6 Rb–I (3.77 to 3.97 Å) bonds per nm², for the two new faces together.", "The slab is bare and stoichiometric. A learned potential (PET-OMat) chose its cut and starting positions, from which r²SCAN+rVV10 relaxed it, with its middle held. A reconstruction may have been missed.", "The remaining notes are on the crystal's structure and ground state.", "The gap of a halide in r²SCAN+rVV10 is typically 25 to 35% too narrow, by our tests.", "With spin–orbit coupling a gap in r²SCAN+rVV10 is usually too narrow, so it needn't be nearer the real one than the gap without."], "caution": "The crystal's structure or ground state is in some doubt; see the notes after the results.", "structure": {"cell": {"a": 7.939, "c": 12.162}, "sites": [["Rb", "4d", 0, 0.5, 0.25], ["Te", "2a", 0, 0, 0], ["I", "4e", 0, 0, 0.2432], ["I", "8h", 0.2051, 0.3095, 0]], "relaxed_in": "r²SCAN+rVV10", "starting_structure": "a calculated one from the Materials Project", "slab": {"atoms": 90, "thickness_A": 20.6, "surface_cell": {"a": 11.23, "b": 16.55, "gamma": 90.0}}}, "values": {"surface_energy_J_per_m2": 0.17, "ionisation_energy_eV": 6.17, "electron_affinity_eV": 4.53, "ionisation_energy_hse06_eV": 6.37, "electron_affinity_hse06_eV": 4.4, "gap_at_face_eV": 1.63, "tensile_surface_stress_averaged_over_directions_N_per_m": 0.0, "outer_atoms_move_out_from_slab_middle_A": {"I": -0.14}}, "ground_state": {"method": "r²SCAN+rVV10", "program": "dft", "energy_above_hull_meV_per_atom": 0, "magnetic_order": "none"}, "notes_on_the_results": {"notes": ["The values leave out spin–orbit coupling, which takes the crystal's gap from 1.63 to 1.44 eV, and can move both band edges.", "The remaining notes are on the crystal's structure and ground state.", "The ground state's band edges weren't searched for again with spin–orbit coupling, so its gap with that may be too wide."]}, "run_times": {"this_property": ["The learned potential PET-OMat, first guess at the structure, which DFT may not use (18 atoms): 14 s on 4 vCPUs (Intel Xeon).", "The learned potential PET-OMat, screening and relaxations of candidate slabs, 3 runs (at most 128 atoms): from 71 s (1 face) to 9.3 min (12 faces) on 16 vCPUs, summing to 13 min.", "r²SCAN+rVV10 relaxation in a fixed cell, 6 runs (cell with vacuum): from 33 s (36 atoms, 6 k-points, 5 steps) to 97 s (90 atoms, 2 k-points, 8 steps) on 16 vCPUs (AMD EPYC), summing to 6.2 min.", "r²SCAN+rVV10 single point, 7 runs (cell with vacuum): from 22 s (54 atoms, 2 k-points) to 81 s (90 atoms, 4 k-points) on 16 vCPUs (AMD EPYC), summing to 5.0 min.", "r²SCAN+rVV10 single point, 5 runs: from 20 s (18 atoms, 24 k-points) to 32 s (36 atoms, 2 k-points, cell with vacuum) on 4 vCPUs (AMD EPYC), summing to 2.1 min.", "r²SCAN+rVV10 single point with band energies, 3 runs (cell with vacuum): from 98 s (54 atoms, 6 k-points, bands at 14 k-points) to 5.1 min (90 atoms, 4 k-points, bands at 12 k-points) on 16 vCPUs (AMD EPYC), summing to 9.7 min.", "r²SCAN+rVV10 single point with band energies, 2 runs (18 atoms, bands at 1 k-point): 10 s (8 k-points) and 11 s (18 k-points) on 4 vCPUs (AMD EPYC).", "HSE06 single point with band energies (18 atoms, 18 k-points, bands at 3 k-points): 21 s on 32 vCPUs (AMD EPYC).", "HSE06 single point, 3 runs (2 k-points, cell with vacuum): from 61 s (36 atoms) to 4.0 min (54 atoms) on 16 vCPUs, summing to 6.3 min.", "Together these used 11 vCPU-hours.", "These runs were for 3 cuts of its faces together."]}}